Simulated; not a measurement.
{"formula": "Tl2TcCl6", "space_group": "Fm-3m", "property": "magnetocrystalline anisotropy and orbital moments", "method": {"name": "r²SCAN with spin–orbit coupling, in the projected form, by second variation", "program": "dft", "known_error": "On insulators with first-row d³ or high-spin d⁵ ions in our tests, it missed the measured anisotropy by up to 0.35 meV per magnetic atom. On eight of those in the DFT code, second variation missed by up to 0.13 meV, which was half of that crystal's measured value, and gave the wrong sign for one with a tiny anisotropy. r²SCAN has no unique form for spins that can tilt. On 60 random magnets with small cells, in the DFT code but with older PAW data and coarser k-meshes, the spin–orbit part in its multicollinear form, which we trust less, differed from the projected form's by a median of 21%, and had the other sign for 6. In the projected form, second variation came within 10% of self-consistent runs for 56 of the 58 of those that had both."}, "notes": ["With so heavy an element, second variation can be a third off a self-consistent result.", "With 4d and 5d ions we have set three insulators against measurements, whose sizes are uncertain by a factor of two or three. For SrRu₂O₆ and NaOsO₃ r²SCAN gave the measured easy axis, but a smaller size, by up to about five times, or fifteen with canting left out. For (NH₄)₂ReF₆, with rubidium standing in for its ammonium, it gave about twice the size that a powder's susceptibility suggests, and the other sign.", "The anisotropy is for 0 K, and includes the dipolar energy. We haven't tested the orbital moments against measurements.", "The remaining notes are on the crystal's structure and ground state.", "Without a U, the gap in r²SCAN+rVV10 of a compound with moments on an open d shell can be several times too narrow.", "r²SCAN+rVV10 can choose the wrong magnetic order, or give one to a crystal that really has none."], "structure": {"cell": {"a": 9.726}, "sites": [["Tl", "8c", 0.25, 0.25, 0.25], ["Tc", "4a", 0, 0, 0], ["Cl", "24e", 0.2421, 0, 0]], "relaxed_in": "r²SCAN+rVV10", "starting_structure": "a calculated one, made by putting other elements into a structure from the Materials Project or the Crystallography Open Database and relaxing it with the learned potential PET-OMat"}, "values": {"anisotropy_constant_MJ_per_m3": 0.015, "anisotropy_energy_meV_per_magnetic_atom": 0.021, "easy_axis": "c", "direction_is_clear_of_the_known_error": false, "orbital_moments_μB": {"spins along c": {"Tc": -0.019, "Cl": 0.003}, "spins along a": {"Tc": -0.018, "Cl": 0.003}}}, "ground_state": {"method": "r²SCAN+rVV10", "program": "dft", "energy_above_hull_meV_per_atom": 0, "magnetic_order": "antiferromagnetic"}, "notes_on_the_results": {"notes": ["In the calculated order, spins are opposed in 2/3 of the Tc–Tc pairs at 6.88 Å and in none at 9.73 Å. The real crystal's pattern can be another.", "Spin–orbit coupling is added to the collinear state by second variation. In r²SCAN the spin moments within atomic spheres are Tc ±2.03, Cl ±0.04 μB. Without spin–orbit coupling, and on a rough k-mesh, the gap is about 1.8 eV.", "The easy axis comes out as c. Spins at right angles to it, along a, cost 0.0212 meV per magnetic atom more, so K = 0.0148 MJ/m³, to within about 0.0001 from the k-points and their smearing. K is less than semilocal functionals usually miss by in an insulator, so which direction is easier isn't settled. The order has less symmetry than the crystal, and this is for the domain whose spins are reversed by the shortest step along [011] and kept by that along [110].", "In meV per magnetic atom, the energy along a less that along c is made of +0.0277 from spin–orbit coupling in second variation and −0.0065 from the dipolar fields between the atoms (without a sample's shape). Half the change in each element's spin–orbit energy is Tl +0.0105, Tc +0.0201, Cl −0.0021. That splits what two elements cause together equally between them, and would add up to the first part if second order were exact.", "Orbital moments are means over a site's atoms, projected on orthogonalised (Löwdin) atomic orbitals, in second variation, and positive where parallel to the atom's spin.", "The dipolar part is summed over the spin density of the run without spin–orbit coupling. It leaves out each atom's field on itself, taking an atom to be all the points that lie nearest to it.", "In its projected form, r²SCAN sees the spin density only along the direction that is being tested, so a tilt of the spins away from that direction has no exchange field.", "The finest k-mesh has 256 points, with a smearing of 0.05 eV. The directions are compared by their free energies at that smearing. The PAW data and the cutoff, of 528 eV, are the defaults of the DFT code."]}, "run_times": {"this_property": ["r²SCAN single point (18 atoms, 32 k-points, spin-polarised): 10 s on 4 vCPUs (Intel Xeon).", "NumPy and SciPy, dipolar sum over the spin density: 9 s on 4 vCPUs (Intel Xeon).", "r²SCAN single point with force-theorem magnetic anisotropy, continued from the converged state, 2 runs (18 atoms, 32 k-points, spin-polarised): 39 s and 84 s (256-point k-mesh for the non-self-consistent bands) on 4 vCPUs (Intel Xeon).", "Together these used 9.5 vCPU-minutes."]}}